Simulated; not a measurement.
{"defect": "a vacancy of O", "place": "2.5 Å into the amorphous SiO₂ from interface 1, the upper (001) face of Si₀.₇₅Ge₀.₂₅ under SiO₂", "stack": "HfO₂/SiO₂ on Si₀.₇₅Ge₀.₂₅(001)", "series": ["the O vacancy in a stack of HfO₂/SiO₂ on Si₀.₇₅Ge₀.₂₅(001), by its depth at interface 1, the upper (001) face of Si₀.₇₅Ge₀.₂₅ under SiO₂"], "model": "The clean cell has 289 atoms and is 10.9 × 10.9 Å in the plane. It repeats 16 Å of Si₀.₇₅Ge₀.₂₅, 6 Å of amorphous SiO₂, 10 Å of amorphous HfO₂ and 6 Å of amorphous SiO₂, with no vacuum. The cell is a periodic stack of 16 Å of Si₀.₇₅Ge₀.₂₅(001), at Si's r²SCAN lattice in the plane, and 10 Å of amorphous HfO₂, of about 9.5 g/cm³, with 6 Å of amorphous SiO₂ between them on each side. The alloy is ordered, and its outermost plane on each face is all Si. The channel's two faces have 24 Si–O and 4 Si–H bonds, and 2 Si–Si between their own atoms. The film has just enough oxygen to close every shell. The learned potentials NEP89 and PET-MAD melted the film and cooled it over about 160 ps, with restraints that kept the faces' chosen bonds, the layers and a small dipole, and kept it from crystallising. It was chosen from several such quenches for a clean gap and a weak field in the channel, in r²SCAN, as HfO₂/SiO₂ on Si(001), whose elements were then changed. r²SCAN made and undid 12 defects in it, to let it settle, and relaxed its atoms and its period. A real interface has many local structures, and this is only one model.", "method": "Plane-wave PAW DFT in our DFT code, with waves that fade out about a cutoff of 510 eV and end at 561, the one k-point (¼, ¼, ¼) and 0.01 eV of Gaussian smearing. The meta-GGA r²SCAN and the screened hybrid HSE06 each relaxed all the atoms, at a fixed lattice. The learned potential PET-MAD, which knows no charge, relaxed 48 starts near this site and proposed 13 forms. Rough neutral single points, and then the relaxed states' orbitals, suggested which charges could be stable with the Fermi level between about -1.6 and 2.5 eV on HSE06's scale below. No charge past ±4 was tried, nor past ±2 in a cell that differs from the clean one only by an O atom or an added H. r²SCAN relaxed the likeliest forms, and some that were built by rule, with the charge +2, +1 or 0. In each charge that it held, it also relaxed any new form among the lowest two that another learned potential found from those forms and 32 or more distortions. That search had two rounds, whose starts and forms are counted together, repeats included. The second had more and other distortions, and handed up to twice as many forms to r²SCAN. HSE06 relaxed the lowest of them and further starts, with the charge +2, +1 or 0. Each charge's lowest state was then solved again, in every functional, with a free spin and a search for lower electronic states. A charge counts only if it stays at the defect. Its periodic images are removed by this study's own solution of Komsa and Pasquarello's model, with a Gaussian charge and a fitted dipole between layers of calculated permittivity, lined up at the far atoms. As a check, HSE06 relaxed each state again in a cell of twice the area, without that search. A layer's band edges are calculated apart, in the same functional on a k-mesh, and lined up by the potential at its inner atoms. They are the bulk material's, and lack a thin layer's confinement, though a monolayer's are those of the lone sheet. A crystal's have r²SCAN's shift from spin–orbit coupling, which nothing else has, and a glass's lie in the tails of its bands. No energy has vibrations or temperature.", "known_errors": "Against 10 measured levels of dangling bonds at Si and SiC under SiO₂, HSE06 was 0.58 eV off on average (28% of the gap). That failed our check, as it did no better between like cases than predicting no change. On Si its +1/0 levels were on average 0.31 eV too low (28%), and its 0/−1 levels 0.13 eV too high (12%). On SiC those of a C adatom over a second-layer C, which may not be the measured centre, were 2.01 eV too high (62%). Against 46 measured levels of main-group defects in bulk crystals, placed in the middle of such stacks' channels, HSE06 gave a value for 43, and was 0.13 eV off on average (7% of the gap). That missed our marks, but beat predicting no change between like cases. Against 24 measured levels of transition metals placed likewise, HSE06 was 0.18 eV off on average (13% of the gap). That passed our check. Against 9 measured levels in insulators, which are less surely assigned, HSE06 gave a value for 7, and was 0.54 eV off on average (8% of the insulator's calculated gap), mostly too low. That missed our marks, but beat predicting no change between like cases. Against 36 measured valence offsets at insulators, HSE06 was 0.73 eV off on average (36% of their size), mostly too low. That missed our marks, but beat predicting no change between like cases. HSE06's isotropic hyperfine couplings were a median of 22% from 9 measured ones. That missed our marks, but beat predicting no change between like cases. This stack's HSE06 barrier for holes from amorphous HfO₂ into amorphous SiO₂, as a mean over its interfaces, is 0.54 eV (53%) under the median of 2 laboratories' measurements. A 4×4 k-mesh moved r²SCAN's formation energies of seven defects by up to 0.03 eV (about 1%) in a stack on Si that is 12 Å wide, and a Si vacancy's by 0.18 eV (about 5%) in one of 11 Å. The search for forms had one round unless the method says two, and it can miss a lower one, above all in a glass. After one round, a harder search put some charge over 0.1 eV lower in r²SCAN in 18 of 70 random defects, by 0.55 eV on average (19% of those formation energies) and up to 1.3. After two, a third round did so in 8 of 50 others, by 0.47 eV on average (23% of those formation energies) and up to 1.0. A state with fewer than two unpaired electrons had our DFT code's light search for lower electronic states, and its standard one lowered none of 180 such states. In 139 defects, VASP's r²SCAN levels on the same structures differed by 0.02 eV on average (0.8% of the first layer's HSE06 gap).", "notes": ["The defect may have further levels in its own layer's wider gap, since a charge whose orbital lies in the bands of Si₀.₇₅Ge₀.₂₅ can't be kept on it here.", "At a level outside the gap of Si₀.₇₅Ge₀.₂₅, one of the two charges would in time give its carrier to those bands. It stays at the defect here, since this thin cell's gap is wider or its own atoms hold it."], "conventions": "Edges, levels and orbitals count from each functional's own valence edge of Si₀.₇₅Ge₀.₂₅, where that layer comes nearest to the defect. A formation energy has the Fermi level there, and exchanges atoms with O₂ molecules. Atoms keep their numbers in the clean stack. The near atoms' places count from the defect's centre, with z across the layers. Each is at its periodic image nearest that, so a bond may cross the cell's edge. An IAO charge is an atom's charge in our DFT code's intrinsic atomic orbitals. A distortion includes any shift of whole layers against each other, which so small a cell can exaggerate.", "the_site_in_the_clean_stack_in_HSE06": {"atoms": [{"atom": "O205", "bonds_angstrom": ["Si 1.616", "Si 1.617"], "bond_angles_degrees": [146.7], "iao_charge": -0.92}], "distances_between_its_neighbours_angstrom": [3.1]}, "band_edges_eV": {"HSE06": {"Si₀.₇₅Ge₀.₂₅": {"valence": 0.0, "conduction": 0.91}, "amorphous SiO₂": {"valence": -4.03, "conduction": 3.44}, "amorphous HfO₂": {"valence": -3.45, "conduction": 2.1}}, "HISS": {"Si₀.₇₅Ge₀.₂₅": {"valence": 0.0, "conduction": 1.17}, "amorphous SiO₂": {"valence": -4.55, "conduction": 3.99}, "amorphous HfO₂": {"valence": -3.9, "conduction": 2.45}}, "TASK": {"Si₀.₇₅Ge₀.₂₅": {"valence": 0.0, "conduction": 0.84}, "amorphous SiO₂": {"valence": -3.8, "conduction": 4.7}, "amorphous HfO₂": {"valence": -3.18, "conduction": 2.13}}, "r²SCAN": {"Si₀.₇₅Ge₀.₂₅": {"valence": 0.0, "conduction": 0.57}, "amorphous SiO₂": {"valence": -3.42, "conduction": 2.94}, "amorphous HfO₂": {"valence": -2.92, "conduction": 1.53}}, "G₀W₀ from HSE06, in the bulk crystal, on HSE06's scale, with no like correction to the defect's levels": {"known_error": "G₀W₀'s edges aren't shown to be better than the hybrids'. It has no vertex terms or vibrations, its gap of Si is 1.41 eV, or 26% over the 1.12 measured at room temperature, and a start from r²SCAN made seven crystals' gaps 6 to 15% narrower.", "Si₀.₇₅Ge₀.₂₅": {"valence": -0.55, "conduction": 0.63}}}, "lowest held charges as the Fermi level rises through the gap of Si₀.₇₅Ge₀.₂₅": {"HSE06": ["0"], "HISS": ["0"], "TASK": ["0"], "r²SCAN": ["0"]}, "charge_transition_levels": [{"charges": "+2/+1", "eV": {"HSE06": -0.21, "HISS": -0.11, "TASK": -0.55, "r²SCAN": -0.48}, "against Si₀.₇₅Ge₀.₂₅": {"under the valence edge": ["HSE06", "HISS", "TASK", "r²SCAN"]}, "in_HSE06": {"both_charges_can_be_the_lowest": false, "mass_weighted_distortion_angstrom_root_u": 7.9, "note": "The two charges differ in their bonds, so the distortion and any relaxation energy include that rebonding, which may have a barrier.", "from the edges of Si₀.₇₅Ge₀.₂₅, eV": {"over_valence": -0.21, "under_conduction": 1.12}, "from the edges of amorphous SiO₂, eV": {"over_valence": 3.82, "under_conduction": 3.65}, "from the edges of amorphous HfO₂, eV": {"over_valence": 3.24, "under_conduction": 2.31}, "eV in a cell of twice the area": -0.27}}, {"charges": "+2/0", "eV": {"HSE06": -1.25, "HISS": -1.13, "TASK": -1.78, "r²SCAN": -1.48}, "against Si₀.₇₅Ge₀.₂₅": {"under the valence edge": ["HSE06", "HISS", "TASK", "r²SCAN"]}, "in_HSE06": {"both_charges_can_be_the_lowest": true, "mass_weighted_distortion_angstrom_root_u": 18.4, "note": "The two charges differ in their bonds, so the distortion and any relaxation energy include that rebonding, which may have a barrier.", "from the edges of Si₀.₇₅Ge₀.₂₅, eV": {"over_valence": -1.25, "under_conduction": 2.16}, "from the edges of amorphous SiO₂, eV": {"over_valence": 2.78, "under_conduction": 4.69}, "from the edges of amorphous HfO₂, eV": {"over_valence": 2.2, "under_conduction": 3.35}, "eV in a cell of twice the area": -1.31}}, {"charges": "+1/0", "eV": {"HSE06": -2.29, "HISS": -2.15, "TASK": -3.01, "r²SCAN": -2.49}, "against Si₀.₇₅Ge₀.₂₅": {"under the valence edge": ["HSE06", "HISS", "TASK", "r²SCAN"]}, "in_HSE06": {"both_charges_can_be_the_lowest": false, "that without the shift of the whole Si₀.₇₅Ge₀.₂₅ against the rest": 13.7, "note": "The two charges differ in their bonds, so the distortion and any relaxation energy include that rebonding, which may have a barrier.", "from the edges of Si₀.₇₅Ge₀.₂₅, eV": {"over_valence": -2.29, "under_conduction": 3.21}, "from the edges of amorphous SiO₂, eV": {"over_valence": 1.74, "under_conduction": 5.73}, "from the edges of amorphous HfO₂, eV": {"over_valence": 1.16, "under_conduction": 4.39}, "eV in a cell of twice the area": -2.35}}], "U = E(q+1) + E(q−1) − 2E(q), in eV, by q": {"+1": {"HSE06": -2.08, "HISS": -2.04, "TASK": -2.46, "r²SCAN": -2.01}}, "charge_states": [{"charge": "+2", "formation_energy_eV": {"HSE06": 8.23, "HISS": 8.41, "r²SCAN": 8.87}, "in_HSE06": {"net_spin_moment_mu_B": 0, "atoms": [{"atom": "Si175", "bonds_angstrom": {"O129": 1.559, "O242": 1.561, "O107": 1.567}, "bond_angles_degrees": [117.5, 121.0, 121.5], "iao_charge": 1.9, "iao_charge_in_the_clean_stack": 1.84}, {"atom": "Si275", "bonds_angstrom": {"O214": 1.573, "O103": 1.607, "O100": 1.639, "O98": 1.804}, "bond_angles_degrees": [85.3, 110.2, 111.6, 111.9, 115.3, 120.6], "iao_charge": 1.8, "iao_charge_in_the_clean_stack": 1.83}, {"atom": "Hf136", "bonds_angstrom": {"O226": 1.978, "O124": 1.992, "O167": 2.017, "O288": 2.076, "O238": 2.1}, "iao_charge": 1.56, "iao_charge_in_the_clean_stack": 1.57}, {"atom": "O165", "bonds_angstrom": {"Hf148": 2.038, "Hf168": 2.176, "Hf274": 2.295}, "bond_angles_degrees": [105.4, 110.0, 114.5], "iao_charge": -0.81, "iao_charge_in_the_clean_stack": -0.81}], "distances_across_the_defect_angstrom": {"Si175–Si275": 4.85}, "new_bonds_angstrom": {"O98–Si275": 1.8, "O165–Hf274": 2.3}, "broken_bonds_angstrom": {"Hf136–O165": 2.96}, "largest_move_of_a_host_atom_angstrom": {"within 5 Å": 1.29, "beyond": 0.75}, "included_correction_for_periodic_images_eV": 0.0, "near_atoms_angstrom": {"Si175": [-2.02, -0.93, 0.0], "O100": [-0.03, 1.93, -1.74], "O129": [-1.28, -2.29, -0.19], "O107": [-2.37, -0.11, -1.29], "O242": [-2.38, -0.4, 1.43], "Si275": [1.51, 2.17, -1.23], "O103": [2.47, 0.96, -1.66], "O214": [1.79, 2.59, 0.26], "H102": [0.43, -2.41, -2.01], "O163": [-0.85, 0.74, 3.26], "Si269": [-2.09, -0.16, 3.07], "Si217": [-0.78, -3.76, 0.47], "O221": [-0.55, -3.47, 2.0], "O264": [1.17, -0.47, 3.91], "Si96": [-2.91, -0.41, -2.9], "Si254": [1.74, 3.67, 1.51], "Si92": [3.12, 0.64, -3.2], "O98": [1.54, 3.51, -2.43], "O238": [3.37, -2.18, 8.28], "O124": [1.53, -1.31, 9.83], "Hf274": [4.24, 4.91, 7.8], "Hf136": [2.9, -2.69, 10.26], "O167": [1.96, -4.47, 10.09], "Hf168": [-4.76, -3.4, 9.61], "O288": [4.82, -2.0, 10.61], "O165": [4.69, -5.02, 9.84], "O226": [2.6, -3.19, 12.15], "Hf148": [5.32, 4.34, 11.03]}}, "change of HSE06's formation energy in a cell of twice the area, eV": 0.13}, {"charge": "+1", "formation_energy_eV": {"HSE06": 8.02, "HISS": 8.3, "r²SCAN": 8.39}, "in_HSE06": {"net_spin_moment_mu_B": 1, "atoms": [{"atom": "Si175", "bonds_angstrom": {"O129": 1.634, "O107": 1.644, "O242": 1.655}, "bond_angles_degrees": [107.5, 109.8, 112.4], "iao_charge": 1.39, "iao_charge_in_the_clean_stack": 1.84}, {"atom": "Si275", "bonds_angstrom": {"O214": 1.57, "O103": 1.606, "O100": 1.634, "O98": 1.818}, "bond_angles_degrees": [84.9, 109.9, 111.5, 112.6, 114.4, 121.4], "iao_charge": 1.81, "iao_charge_in_the_clean_stack": 1.83}], "distances_across_the_defect_angstrom": {"Si175–Si275": 4.34}, "new_bonds_angstrom": {"O98–Si275": 1.82}, "largest_move_of_a_host_atom_angstrom": {"within 5 Å": 1.28, "beyond": 0.69}, "hirshfeld_spins": {"Si175": 0.68}, "hyperfine_couplings_MHz": [{"atom": "Si175", "isotope": "Si-29", "isotropic": -1175.9, "principal_values": [-1286.7, -1120.7, -1120.3]}, {"atom": "O107", "isotope": "O-17", "isotropic": -93.1, "principal_values": [-110.7, -84.8, -83.7]}, {"atom": "O129", "isotope": "O-17", "isotropic": -68.5, "principal_values": [-90.9, -57.8, -56.8]}, {"atom": "O242", "isotope": "O-17", "isotropic": -64.9, "principal_values": [-90.0, -52.9, -51.7]}], "localised_orbitals": [{"eV": -1.37, "spin": "up", "filling": 1.0, "share_on_the_near_atoms": 0.46, "largest_shares": {"Si175": 0.29, "O242": 0.05}}, {"eV": 1.84, "spin": "down", "filling": 0.0, "share_on_the_near_atoms": 0.61, "largest_shares": {"Si175": 0.34, "O242": 0.05}}], "included_correction_for_periodic_images_eV": -0.05, "near_atoms_angstrom": {"Si175": [-1.54, -0.69, 0.04], "O129": [-1.27, -2.28, -0.22], "O100": [-0.05, 1.93, -1.8], "O107": [-2.35, -0.1, -1.27], "O242": [-2.39, -0.49, 1.44], "Si275": [1.48, 2.14, -1.26], "O103": [2.45, 0.94, -1.69], "O214": [1.77, 2.57, 0.22], "H102": [0.47, -2.42, -2.02], "O163": [-0.9, 0.69, 3.34], "Si269": [-2.11, -0.23, 3.03], "Si217": [-0.81, -3.7, 0.43], "Si96": [-2.88, -0.41, -2.79], "O221": [-0.57, -3.5, 1.99], "O264": [1.18, -0.52, 3.92], "Si254": [1.72, 3.65, 1.46], "Si92": [3.11, 0.64, -3.22], "O98": [1.53, 3.51, -2.46]}}, "change of HSE06's formation energy in a cell of twice the area, eV": 0.07, "higher_forms_without_the_electronic_search": {"r²SCAN": [{"eV_higher": 0.46, "net_spin_moment_mu_B": 1, "new_bonds_angstrom": {"O98–Si275": 1.64, "O165–Hf274": 2.3}, "broken_bonds_angstrom": {"Si89–O98": 3.04, "Hf136–O165": 2.95}}]}}, {"charge": "0", "formation_energy_eV": {"HSE06": 5.73, "HISS": 6.16, "r²SCAN": 5.9}, "in_HSE06": {"net_spin_moment_mu_B": 0, "atoms": [{"atom": "Si175", "bonds_angstrom": {"O129": 1.632, "O107": 1.645, "O242": 1.663, "Si275": 2.487}, "bond_angles_degrees": [99.9, 105.7, 108.0, 108.4, 116.0, 118.2], "iao_charge": 1.4, "iao_charge_in_the_clean_stack": 1.84}, {"atom": "Si275", "bonds_angstrom": {"O214": 1.642, "O100": 1.645, "O103": 1.657, "Si175": 2.487}, "bond_angles_degrees": [97.8, 106.3, 109.1, 109.2, 115.6, 118.3], "iao_charge": 1.37, "iao_charge_in_the_clean_stack": 1.83}], "distances_across_the_defect_angstrom": {"Si175–Si275": 2.49}, "new_bonds_angstrom": {"Si175–Si275": 2.49}, "largest_move_of_a_host_atom_angstrom": {"within 5 Å": 0.39, "beyond": 0.21}, "included_correction_for_periodic_images_eV": 0.0, "near_atoms_angstrom": {"Si175": [-1.17, -0.56, -0.1], "Si275": [0.69, 0.98, -0.7], "O129": [-0.82, -2.15, -0.18], "O214": [1.37, 1.88, 0.49], "O242": [-1.93, -0.34, 1.36], "O103": [1.94, 0.3, -1.54], "O107": [-2.23, -0.2, -1.3], "O100": [-0.16, 1.98, -1.7], "H102": [0.48, -2.45, -2.13], "Si269": [-1.95, -0.21, 2.97], "O163": [-0.86, 0.76, 3.51], "Si217": [-0.6, -3.66, 0.42], "Si254": [1.62, 3.32, 1.23], "O221": [-0.44, -3.51, 2.01], "Si96": [-2.96, -0.45, -2.75], "Si92": [2.81, 0.46, -2.98], "O264": [1.26, -0.49, 3.92]}}, "change of HSE06's formation energy in a cell of twice the area, eV": 0.01}], "to_add_to_HSE06's_formation_energies_eV": {"with O from amorphous SiO₂ that is in equilibrium with the element Si": -4.29}, "agreement_of_the_functionals": {"formation_energies_of_one_sign": "3 of 3"}, "run_times": ["r²SCAN relaxation in our DFT code, 7 runs (288 to 289 atoms): 197 to 525 s each on 16 vCPUs (AMD EPYC, Intel Xeon).", "search of the defect's forms with the learned potential PET-MAD, 2 runs (288 atoms): 365 to 742 s each on 16 vCPUs (AMD EPYC).", "r²SCAN single point with a search for lower states in our DFT code, 4 runs (288 to 289 atoms): 242 to 680 s each on 32 vCPUs (AMD EPYC, Intel Xeon).", "r²SCAN rough single points on the proposed forms in our DFT code, 4 runs (288 atoms): 231 to 433 s each on 16 vCPUs (Intel Xeon, Intel Xeon 6975P-C).", "r²SCAN relaxation in our DFT code, 3 runs (288 atoms): 291 to 1,791 s each on 32 vCPUs (AMD EPYC, Intel Xeon).", "relaxations with a learned potential, and not DFT, 6 runs (288 atoms): 6 to 12 s each on one shared H100.", "HSE06 relaxation in our DFT code, 5 runs (288 to 289 atoms): 576 to 5,340 s each on 32 vCPUs (AMD EPYC, Intel Xeon).", "HSE06 single point with a search for lower states in our DFT code (289 atoms): 87 s on one H200.", "HSE06 single point with a search for lower states in our DFT code, 3 runs (288 atoms): 72 to 84 s each on one H100.", "HISS single point with a search for lower states in our DFT code, 4 runs (288 to 289 atoms): 89 to 105 s each on one H100.", "TASK single point with a search for lower states in our DFT code, 3 runs (288 atoms): 21 to 23 s each on one H100.", "TASK single point with a search for lower states in our DFT code (289 atoms): 222 s on 32 vCPUs (AMD EPYC).", "r²SCAN relaxation in our DFT code (289 atoms): 17 s on one H100.", "HSE06 relaxation in our DFT code, 4 runs (577 to 578 atoms): 82 to 191 s each on one H100."]}